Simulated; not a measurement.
{"formula": "EuPdP", "space_group": "P6_3/mmc", "property": "vacancy", "of": {"defect": "Eu vacancy", "charge": 0}, "method": {"name": "r²SCAN supercell, relaxed in a fixed cell", "program": "dft", "known_error": "In 25 pure metals the vacancy's energy was 0.3 eV from the measured one on average and up to 1.1 eV off; no alloy or metallic compound was checked, and of magnetic compounds only two oxides, whose O vacancies were 0.3 and 0.9 eV too high."}, "notes": ["It is in a ferromagnetic supercell of 48 atoms that repeats every 11.0 Å.", "Without a U, a semilocal functional misjudges the 4f shell of Eu. So a vacancy that changes the number of 4f electrons may be 1 eV or more off, and in an oxide one that adds to them is probably too cheap.", "In the compound the chemical potential of Eu is at most its element's, and wherever it is lower, the vacancy costs less by as much.", "The remaining notes are on the crystal's structure and ground state.", "r²SCAN puts Eu's filled 4f levels too high, which narrows the gap of a compound of divalent Eu or closes it, and its volume can be 5% too small. It also binds trivalent Eu too weakly, by about 0.6 eV for each Eu atom beyond its usual error, in our test against measurement.", "r²SCAN can choose the wrong magnetic order in a metal."], "caution": "The crystal's structure or ground state is in some doubt; see the notes after the results.", "structure": {"cell": {"a": 4.145, "c": 8.327}, "sites": [["Eu", "2a", 0, 0, 0], ["Pd", "2c", "1/3", "2/3", 0.25], ["P", "2d", "1/3", "2/3", 0.75]], "relaxed_in": "r²SCAN", "starting_structure": "a calculated one from the Materials Project"}, "values": {"formation_energy_with_its_atom_put_in_its_element_eV": 4.47, "the_same_with_no_atom_moved_eV": 4.69, "element_as": "distorted bcc Eu (space group Cmme, antiferromagnetic in r²SCAN)", "change_of_net_moment_muB": -7.2}, "ground_state": {"method": "r²SCAN", "program": "dft", "energy_above_hull_meV_per_atom": 0, "magnetic_order": "ferromagnetic", "kind_of_order_is_decided_in_this_method": false}, "notes_on_the_results": {"notes": ["Relaxing moves the nearest atoms: 6 Pd by 0.15 Å inwards; 6 P by 0.13 Å outwards.", "A learned potential (PET-OMat) gave DFT its first guess, and found no other low minimum by pushing the atoms around this vacancy.", "The remaining notes are on the crystal's structure and ground state.", "Learned potentials relaxed some other structures of this formula and put them higher, and DFT didn't calculate them, so one may still be lower.", "The magnetic order is undecided, since the lowest states are too close to rank with confidence."]}, "run_times": {"this_property": ["The learned potential PET-OMat, relaxations of a supercell with a vacancy (47 atoms, 1 defect position): 25 s on 16 vCPUs (AMD EPYC).", "r²SCAN relaxation in a fixed cell, 2 runs (16 k-points, spin-polarised, 4 steps): 67 s (48 atoms) and 68 s (47 atoms) on 16 vCPUs (AMD EPYC).", "r²SCAN single point, 2 runs (6 atoms, spin-polarised): 11 s (128 k-points) and 42 s (1,152 k-points) on 4 vCPUs (AMD EPYC).", "r²SCAN single point, 2 runs (47 atoms, spin-polarised): 33 s (16 k-points) and 3.1 min (144 k-points) on 16 vCPUs (AMD EPYC).", "Together these used 1.7 vCPU-hours.", "Its runs, timed or not, include those on the perfect crystal, but not any shared ones behind its element's energy."]}}